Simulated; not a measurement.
{"film": "amorphous In–Ga–Zn oxide (In:Ga:Zn = 4:1:1)", "defect": "one added H", "method": "Plane-wave PAW DFT in VASP 6.6.1, with the potentials In_d, Ga_d_GW, Zn, O and H, at 450 eV, in a periodic amorphous cell of about 72 metal atoms, made self-consistent at the one k-point (¼, ¼, ¼). Each run begins with a rough one in PBEsol, which in a charged cell gives a BRMIX warning, as it starts from neutral atoms. Every run is a single point at a structure that r²SCAN relaxed in our DFT code, in a cell that a learned potential had quenched. A defect's structure is a minimum from a search about one site. It needn't be the lowest there, nor its charge the stable one. The cell has one defect for about 100 O, and a uniform background cancels any charge. Its O are matched to the perfect film's by the least movement, which also names any vacant site, and a distance from the defect is from the nearest of that site and its H. The O K edge is the absorption of X-rays by one O's 1s electron, in the dipole approximation, as the mean of three polarisations. The cell is made self-consistent, without spin, with a whole 1s electron or half of one taken from that O and from the cell, in the meta-GGA r²SCAN or LAK. With that density held, the empty levels are found at four special k-points. A line's energy is its level, plus the cost in total energy of the whole hole in the same functional, plus one constant for each method, which puts crystalline ZnO's highest peak at 537.6 eV, the median of seven published spectra, which span 1.1 eV. Lines are Gaussians, 1 eV wide at half height, and there are no vibrations or excitations of a second electron. Everything is for 528 to 548 eV. The edge is where the cross-section first reaches 0.25 Mb, the mean energy is weighted by it, and a peak is a maximum that stands out by 3% of the highest. An initial-state shift is the depth of r²SCAN's 1s level with no hole, less the mean in the perfect cell. For that, the levels of the half of the atoms that lie furthest from the defect are aligned with the perfect cell's. The O is the hydroxyl's, or at a vacancy the one within 4 Å whose level the vacancy changes most, up or down. It's compared with the O at the same site of the perfect film. A film's spectrum would be the mean over all its O. The initial-state shifts aren't corrected for the charged defect's periodic images or background. In, Ga and Zn count as bonded to O within 2.65, 2.35 and 2.5 Å, and to H within 2.45, 2.2 and 2.25, and H to O within 1.3.", "film's_making": "The film is modelled by 7 cubic, periodic and stoichiometric cells of 174 atoms, with no surface and no hydrogen of their own. A learned potential cooled each from a melt, at 10 K/ps from 1,900 to 700 K, at no pressure. 1 more of this film's cells was dropped for beginning to crystallise. r²SCAN relaxed the cells to zero pressure, though a cube keeps a shear stress of about 1 GPa, and aged them: it put a vacancy (neutral, and +2) or a proton at each O, or a hydride beside each metal atom, relaxed, undid that and relaxed again, and kept any form that was over 0.04 eV lower with no O–O or metal–metal bond. A wider search can still find lower ones. A sputtered or ALD film isn't made so, and its structure may differ.", "known_errors": "At three sites in r²SCAN with a whole hole, a 3×3×3 mesh in place of the four k-points changed the cross-section by 1% on average, and moved the edge and peaks by at most 0.1 eV, though a faint peak can come or go. No larger cell was tried, and no second code has repeated a spectrum.", "lab_check": "Six measured peaks of crystalline β-Ga₂O₃, In₂O₃ and Mg(OH)₂ were compared with our nearest ones. On the scale that we had fixed beforehand, from the highest peaks of ZnO and MgO, r²SCAN's with a whole hole were 1.0 eV off on average, or 30% of the peaks' spacing, which misses our bar of 15%. That matched different peaks of MgO, so after seeing the spectra we set the scale here on ZnO alone. On it the miss is 0.5 eV (15%) with a whole hole in either functional, which is no fresh test. Half a hole does as well on the oxides, but gives no separate first peak in the hydroxide. The heights weren't checked, and we found no measured spectrum of a film like these or of a defect.", "series": "O K edges: added H atoms in amorphous In–Ga–Zn oxide (In:Ga:Zn = 4:1:1)", "cell": {"name": "cell 2, site 167", "atoms_with_no_defect": "In48 Ga12 Zn12 O102", "side_Å": 13.23, "film's_density_g/cm³": 6.37}, "charge": "+1", "hydrogen_is": "a hydroxyl", "atoms_within_4_Å_of_the_defect_or_described_below,_by_their_numbers_in_this_cell,_xyz_in_Å": "H 174: 0.00 0.00 0.00; O 127: 0.85 -0.33 0.34; O 89: 0.20 2.35 -0.22; Ga 57: 0.50 -1.41 1.94; In 42: 2.10 1.65 0.13; O 145: -2.24 1.43 0.31; O 167: -0.67 0.57 -2.55; In 21: 2.05 -0.99 -1.48; Ga 56: -1.76 1.69 -1.48; O 109: -0.90 -0.63 2.79; O 125: 0.42 -2.11 -2.13; Ga 55: -1.04 2.57 1.34; O 122: -0.21 -2.91 1.14; O 105: 2.35 1.03 -1.94; O 111: -2.50 -1.73 -1.27; In 45: -0.90 -3.08 -0.89; O 151: 0.40 2.15 2.59; O 124: 3.58 0.46 0.90; Zn 71: -2.40 -1.70 2.35; O 101: 2.09 -1.45 2.83; In 39: -3.89 -0.26 -0.45", "O": "atom 127", "is": "a hydroxyl's O", "neighbours_(and_how_many_O_each_metal_has)": "Ga at 1.96 Å (4 O), In at 2.28 Å (5 O), In at 2.35 Å (5 O); H at 0.972 Å", "from_the_defect_Å": 0.97, "in_the_perfect_film": "Ga at 1.83 Å (4 O), In at 2.10 Å (5 O), In at 2.14 Å (5 O)", "moved_from_there_Å": 0.17, "initial-state_shift_in_r²SCAN_eV": 1.61, "of_which_the_change_from_the_perfect_film_eV": 1.94, "absorption_in_the_perfect_film": {"cross-section_in_Mb_at_every_0.5_eV_from_528_eV": {"r²SCAN, whole hole": "0.00 0.00 0.00 0.00 0.01 0.03 0.07 0.15 0.28 0.48 0.71 0.79 0.72 0.73 0.79 0.82 0.79 0.77 0.81 0.90 0.96 0.85 0.72 0.69 0.62 0.54 0.50 0.48 0.40 0.32 0.29 0.28 0.30 0.31 0.29 0.28 0.28 0.28 0.30 0.34 0.35", "r²SCAN, half a hole": "0.00 0.00 0.00 0.01 0.03 0.06 0.11 0.18 0.30 0.47 0.64 0.66 0.64 0.72 0.80 0.82 0.82 0.83 0.89 1.03 1.10 1.05 1.06 0.99 0.84 0.75 0.73 0.62 0.48 0.41 0.37 0.38 0.39 0.37 0.34 0.33 0.33 0.33 0.36 0.38 0.37", "LAK, whole hole": "0.00 0.00 0.00 0.00 0.01 0.03 0.08 0.16 0.28 0.47 0.69 0.78 0.75 0.76 0.80 0.80 0.76 0.74 0.78 0.86 0.91 0.78 0.67 0.66 0.59 0.52 0.49 0.47 0.40 0.31 0.28 0.28 0.29 0.30 0.29 0.28 0.28 0.28 0.30 0.34 0.35"}, "peaks_in_eV_(and_Mb)": {"r²SCAN, whole hole": "533.4 (0.79), 535.4 (0.82), 537.9 (0.96), 544.4 (0.31)", "r²SCAN, half a hole": "533.3 (0.67), 537.9 (1.10)", "LAK, whole hole": "533.5 (0.78), 535.3 (0.81), 537.9 (0.91)"}, "edge_eV": {"r²SCAN, whole hole": 531.92, "r²SCAN, half a hole": 531.82, "LAK, whole hole": 531.9}, "mean_energy_eV": {"r²SCAN, whole hole": 538.41, "r²SCAN, half a hole": 538.74, "LAK, whole hole": 538.4}}, "absorption_with_the_defect": {"cross-section_in_Mb_at_every_0.5_eV_from_528_eV": {"r²SCAN, whole hole": "0.00 0.00 0.00 0.00 0.00 0.00 0.00 0.00 0.00 0.01 0.03 0.09 0.23 0.53 1.00 1.46 1.59 1.31 1.12 0.99 0.83 0.85 0.99 1.04 0.87 0.69 0.59 0.54 0.48 0.41 0.40 0.40 0.36 0.31 0.27 0.27 0.30 0.35 0.39 0.40 0.36", "r²SCAN, half a hole": "0.00 0.00 0.00 0.00 0.00 0.00 0.00 0.00 0.00 0.01 0.04 0.09 0.18 0.32 0.50 0.70 0.90 1.12 1.27 1.19 1.04 1.03 1.17 1.38 1.35 1.09 0.94 0.84 0.66 0.58 0.57 0.51 0.42 0.35 0.33 0.35 0.39 0.42 0.44 0.41 0.39", "LAK, whole hole": "0.00 0.00 0.00 0.00 0.00 0.00 0.00 0.00 0.00 0.01 0.04 0.11 0.26 0.59 1.09 1.50 1.54 1.25 1.04 0.93 0.80 0.80 0.91 0.98 0.85 0.68 0.58 0.53 0.49 0.41 0.38 0.40 0.37 0.33 0.28 0.26 0.28 0.32 0.37 0.39 0.37"}, "peaks_in_eV_(and_Mb)": {"r²SCAN, whole hole": "535.9 (1.61), 539.4 (1.04)", "r²SCAN, half a hole": "537.1 (1.28), 539.7 (1.41), 546.9 (0.44)", "LAK, whole hole": "535.8 (1.58), 539.4 (0.98)"}, "edge_eV": {"r²SCAN, whole hole": 534.05, "r²SCAN, half a hole": 534.26, "LAK, whole hole": 533.97}, "mean_energy_eV": {"r²SCAN, whole hole": 539.25, "r²SCAN, half a hole": 539.97, "LAK, whole hole": 539.19}}, "change_from_the_perfect_film_eV": {"edge": {"r²SCAN, whole hole": 2.14, "r²SCAN, half a hole": 2.44, "LAK, whole hole": 2.07}, "mean energy": {"r²SCAN, whole hole": 0.83, "r²SCAN, half a hole": 1.23, "LAK, whole hole": 0.79}}, "run_times": ["r²SCAN ground state, with core levels and field gradients, in VASP, 2 runs (174 to 175 atoms): 622 to 924 s each on 16 vCPUs (AMD EPYC).", "r²SCAN single point with a core hole, and its absorption at that density, in VASP, 2 runs (174 to 175 atoms): 2,534 to 2,851 s each on 16 vCPUs (AMD EPYC, Intel Xeon).", "r²SCAN single point with half a core hole, and its absorption at that density, in VASP, 2 runs (174 to 175 atoms): 2,779 to 2,841 s each on 16 vCPUs (AMD EPYC).", "LAK single point with a core hole, and its absorption at that density, in VASP, 2 runs (174 to 175 atoms): 2,041 to 2,542 s each on 16 vCPUs (AMD EPYC, Intel Xeon).", "LAK ground state, with core levels and field gradients, in VASP, 2 runs (174 to 175 atoms): 678 to 1,114 s each on 16 vCPUs (Intel Xeon)."]}